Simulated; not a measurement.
{"formula": "KLaS2", "space_group": "R-3m", "property": "point defect", "of": {"defect": "N on S's site"}, "method": {"name": "r²SCAN+rVV10 supercell at one k-point, searched from several starting structures in PBEsol, corrected for its size, and set against HSE06's band edges", "program": "VASP 6.6.1, with our DFT code for the band edges and the permittivity, and pydefect 0.10.1 for the correction", "known_error": "Twenty-four acceptors' levels were 0.26 eV from measured ones on average, and mostly too deep, and localised holes were up to 0.8 eV too deep; formation energies were 0.5 eV off for Schottky and Frenkel pairs, nearly all in halides, and a like calculation of neutral oxygen vacancies was 0.8 eV off."}, "notes": ["Charges from +3 to −1 were calculated, in a supercell of 48 atoms whose images lie 11.5 Å apart. There, at one mean-value k-point, away from Γ, VASP relaxed 22 defect structures with PBEsol, and then, with r²SCAN+rVV10, the best at each charge that the defect held. A relaxation stops, often at its first step in the second functional, once it is predicted to gain under 4 meV more in the first or 8 meV in the second, and that gain is counted. One that runs out of steps may have up to 50 meV left. The size correction (after Kumagai and Oba) uses a static permittivity of 7.2 to 13.9 by axis.", "The remaining notes are on the crystal's structure and ground state.", "The gap in r²SCAN+rVV10 is typically 20 to 30% too narrow, by our tests."], "caution": "Some of these results are doubtful; see the notes after them.", "values": {"host_band_gap_eV": 3.49, "stable_charges": [2, 1, 0, -1], "transition_levels": [{"charges": "+2/+1", "above_valence_band_eV": 0.92, "below_conduction_band_eV": 2.56}, {"charges": "+1/0", "above_valence_band_eV": 1.12, "below_conduction_band_eV": 2.37}, {"charges": "0/-1", "above_valence_band_eV": 1.26, "below_conduction_band_eV": 2.22, "kind": "hole localised at the defect"}], "formation_energy_with_fermi_level_at_valence_band_top_eV": {"+2": -0.37, "+1": 0.55, "0": 1.67, "-1": 2.93}, "formation_energy_with_fermi_level_in_mid_gap_eV": 1.19, "growth_for_these_energies": {"favours_the_defect": "most", "chemical_potentials_from_elements_at_0_K_eV": {"N": -1.03, "S": -3.17}, "in_equilibrium_with": ["N₂ gas at 1000 K and 1 bar", "solid K₂S from the Materials Project", "solid LaN from our own calculations"]}, "unpaired_electrons": {"+2": 1, "+1": 0, "0": 1, "-1": 0}, "capture_of_a_carrier": {"charge_before": 0, "captures": "electron", "zero_phonon_line_eV": 2.22, "relaxation_energy_eV": 0.63, "mean_phonon_energy_meV": 27, "huang_rhys_factor": 23.6, "classical_barrier_to_nonradiative_capture_eV": 1.0, "emission_peak_if_radiative_eV": 1.59, "emission_width_at_300_K_eV": 0.44}}, "structure": {"cell": {"a": 4.273, "c": 21.747}, "sites": [["K", "3a", 0, 0, 0], ["La", "3b", 0, 0, 0.5], ["S", "6c", 0, 0, 0.2374]], "relaxed_in": "r²SCAN+rVV10", "starting_structure": "a measured one from the Crystallography Open Database"}, "ground_state": {"method": "r²SCAN+rVV10", "program": "our DFT code", "energy_above_hull_meV_per_atom": 0, "magnetic_order": "none"}, "notes_on_the_results": {"notes": ["Aligned by the mean electrostatic potential, HSE06's valence-band top lies 0.34 eV below r²SCAN+rVV10's, and its conduction-band bottom 0.20 eV above r²SCAN+rVV10's, whose gap is 2.95 eV with the supercell's settings. Unless it is said below, a deep level stays put while those edges move, so its depth changes by that edge's shift.", "At the level (0/−1) the hole is localised on a single N (one with 3 La neighbours). Its energy is taken from the orbital that it empties, in the distorted cell with that orbital filled, since r²SCAN would spread it out, and moves with the valence-band top from r²SCAN to HSE06.", "At a charge of −1, it has 3 La at 2.33 Å, where S had 3 La at 2.91 Å and 3 K at 3.23 Å (of which 3 K are now 3.80 Å away), and lies 0.7 Å off the site. At a charge of +1, it has 1 S at 1.80 Å and 2 La at 2.37 Å, where S had 3 La at 2.91 Å and 3 K at 3.23 Å (of which 3 K are now 3.70 to 5.58 Å away and 1 La is now 4.84 Å away), and lies 2.7 Å off the site. At a charge of +2, with one unpaired electron and 64% of the atoms' spin on one N, it has 1 S at 1.69 Å and 2 La at 2.42 Å, where S had 3 La at 2.91 Å and 3 K at 3.23 Å (of which 3 K are now 3.80 to 5.21 Å away and 1 La is now 4.17 Å away), and lies 2.2 Å off the site. At a charge of 0 the defect has the localised hole. 57% of its orbital is on one N, with 26% in all on two La nearby. The N's 3 bonds to La, of 2.33 Å, lengthen by between 0.03 and 0.28 Å.", "At a charge of 0 the defect can capture an electron from the conduction-band bottom, which frees 2.22 eV. The atoms then move, by 2.6 amu^½ Å in mass-weighted distance, and give 0.63 eV to phonons, so the emission peaks at 1.59 eV. Of that relaxation, 0.26 eV is the correction for the cell's size, mostly for the ions' polarisation beyond it. The motion and its forces are only those within the cell. By the forces that set off that motion, the phonons' mean energy is 27 meV, and so the Huang–Rhys factor is 24. That makes the band 0.31 eV wide at half its height in the cold, and 0.44 eV at 300 K. The two states' parabolas cross 1.0 eV up, which is the classical barrier to capture without light. Any error in HSE06's gap passes into these energies. Stiff modes rule the phonons' mean energy, so the Huang–Rhys factor is a lower bound. In our tests in GaN, this method's emission peaks were 0.15 to 0.9 eV too low.", "Much of the conduction-band bottom lies on La, whose 4f levels r²SCAN+rVV10 misplaces, so the defect's levels are less sure than usual.", "By this method a hole also traps itself in the perfect crystal, by 0.17 eV, so no more than the rest of its depth binds it to the defect.", "N₂ is taken as no richer than at 1000 K and 1 bar, and all else is at 0 K. With the Fermi level less than 0.19 eV above the valence-band top, or less than 0.55 eV below the conduction-band bottom, its energy is below zero, so it would form until it had pushed the Fermi level back.", "The charges +1 and 0 are stable by 0.10 eV at most, which is within this method's error, so they may not all be stable. At a charge of +1 and +2 it has moved so far that it is really an interstitial beside a vacancy. Only the nearest neighbours are listed, so longer bonds may be left out. HSE06 often makes so wide a gap too narrow, by a few tenths of an eV or, in the widest, by over 2 eV, so levels may lie further from one edge or both than is given, and one just inside the true gap may be missed. The edges' error also passes into the formation energies of charged states, and of those with a shallow or localised carrier."]}, "run_times": {"this_property": ["Our DFT code, r²SCAN single point, 2 runs (4 atoms): 4 s (108 k-points) and 5 s (392 k-points) on 4 vCPUs (AMD EPYC).", "Our DFT code, r²SCAN single point with band energies, 2 runs (4 atoms, 108 k-points): 5 s (bands at 68 k-points) and 6 s (bands at 8 k-points) on 4 vCPUs (AMD EPYC).", "Our DFT code, HSE06 single point with band energies (4 atoms, 108 k-points, bands at 1 k-point): 20 s on 16 vCPUs (Intel Xeon).", "Our DFT code, r²SCAN single point with band energies (4 atoms, 196 k-points, bands at 4 k-points): 5 s on 4 vCPUs (Intel Xeon).", "Our DFT code, r²SCAN DFPT Γ-point phonons, permittivity and Born charges with their ground state (4 atoms, 108 k-points, further k-points of its own for the field's response): 33 s on 4 vCPUs (Intel Xeon).", "pydefect, finite-size charge corrections, 31 runs: 2 to 4 s each on 4 vCPUs, summing to 75 s.", "Its runs, timed or not, include those on the perfect crystal, and any on an element, but not those behind its hull of competing phases."]}}